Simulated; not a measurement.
{"formula": "Sn3GeTe4", "space_group": "R3m", "property": "effective masses", "method": {"name": "r²SCAN+rVV10 without spin–orbit coupling or phonons, as the bare bands' conductivity masses, averaged over each edge's carriers at 300 K", "program": "The DFT code and BoltzTraP2 26.3.1"}, "notes": ["A carrier's mass is the harmonic mean over directions.", "The distance to the next band is the least at one k-point, among the states within 0.1 eV of the edge.", "Spin–orbit coupling on its heavy atoms can change the masses markedly.", "Spin–orbit coupling splits a degenerate valence top, and can make the holes' density-of-states mass lighter.", "Coordinates of k are in the reciprocal axes of the conventional cell.", "The remaining notes are on the crystal's structure and ground state.", "The ground state's two gaps alone don't show whether spin–orbit coupling has inverted the bands.", "With spin–orbit coupling a gap in r²SCAN+rVV10 is usually too narrow, unless the bands are inverted, so it needn't be nearer the real one than the gap without."], "caution": "Some of these results are doubtful; see the notes after them.", "values": {"electron_mass_mₑ": 0.38, "electron_masses_by_direction_mₑ": {"in the ab plane": 0.44, "along c": 0.29}, "electron_density_of_states_mass_mₑ": 0.39, "effective_density_of_conduction_states_at_300_K_per_cm3": 6e+18, "conduction_bottom_at": "zone-boundary point k = (0, 0, 1.5)", "distance_to_the_next_conduction_band_eV": 0.08, "hole_mass_mₑ": 0.097, "hole_masses_by_direction_mₑ": {"in the ab plane": 0.14, "along c": 0.059}, "hole_density_of_states_mass_mₑ": 0.16, "effective_density_of_valence_states_at_300_K_per_cm3": 1.6e+18, "valence_top_at": "zone-boundary point k = (0, 0, 1.5)", "distance_to_the_next_valence_band_eV": 0.0}, "structure": {"cell": {"a": 8.819, "c": 11.111}, "sites": [["Sn", "9b", 0.1669, 0.8331, 0], ["Ge", "3a", 0, 0, 0.6442], ["Te", "3a", 0, 0, 0.1822], ["Te", "9b", 0.1613, 0.8387, 0.518]], "relaxed_in": "r²SCAN+rVV10", "starting_structure": "an ordered model of a disordered alloy, made by putting other elements into a structure from the Materials Project or the Crystallography Open Database and relaxing it with the learned potential PET-OMat"}, "ground_state": {"method": "r²SCAN+rVV10", "program": "dft", "energy_above_hull_meV_per_atom": 19, "magnetic_order": "none"}, "notes_on_the_results": {"notes": ["Two bands meet at the valence top.", "Spin–orbit coupling may invert these bands, which would make these masses false.", "The remaining notes are on the crystal's structure and ground state.", "In r²SCAN+rVV10, a gap as narrow as this crystal's is often half the real one, or less."], "on_the_method": {"known_error": "Spin–orbit coupling takes much of this crystal's gap, so these masses can be far off, which our tests don't cover."}}, "run_times": {"this_property": ["r²SCAN+rVV10 single point with band energies (8 atoms, 108 k-points, bands at 35 k-points): 17 s on 4 vCPUs (AMD EPYC).", "r²SCAN+rVV10 single point with band energies, 5 runs (8 atoms, 108 k-points): from 15 s (bands at 164 k-points) to 18 s (bands at 320 k-points) on 16 vCPUs (AMD EPYC), summing to 83 s.", "BoltzTraP2, band interpolation and Boltzmann transport (8 atoms, 12 bands, 682 irreducible k-points): 28 s on 4 vCPUs (AMD EPYC).", "Together these used 25 vCPU-minutes."]}}